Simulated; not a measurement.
{"formula": "Sr3MoO6", "space_group": "P2_1/c", "property": "vacancy", "of": {"defect": "Sr vacancy", "charge": 0}, "method": {"name": "r²SCAN supercell, relaxed in a fixed cell", "program": "dft", "known_error": "In 25 pure metals the vacancy's energy was 0.3 eV from the measured one on average and up to 1.1 eV off, and five vacancies other than O's in compounds with a gap were 0.2 to 1.1 eV too low; no alloy or metallic compound was checked, and of magnetic compounds only two oxides, whose O vacancies were 0.3 and 0.9 eV too high."}, "notes": ["Only the neutral defect was calculated, though in a crystal with a gap a charged one may cost less.", "An element's sites are numbered in the order in which the structure lists them.", "The remaining notes are on the crystal's structure and ground state.", "The gap in r²SCAN is typically 20 to 30% too narrow, by our tests."], "caution": "Some of these results are doubtful; see the notes after them.", "structure": {"cell": {"a": 5.809, "b": 6.07, "c": 10.154, "beta": 124.84}, "sites": [["Sr", "2a", 0, 0, 0], ["Sr", "4e", 0.2598, 0.0532, 0.7453], ["Mo", "2d", 0.5, 0, 0.5], ["O", "4e", 0.1805, 0.0465, 0.2828], ["O", "4e", 0.2752, 0.6727, 0.0449], ["O", "4e", 0.3989, 0.2369, 0.0646]], "relaxed_in": "r²SCAN", "starting_structure": "a calculated one from the Alexandria database"}, "values": {"formation_energy_with_its_atom_put_in_its_element_eV": null, "element_as": null, "change_of_net_moment_muB": null}, "ground_state": {"method": "r²SCAN", "program": "dft", "energy_above_hull_meV_per_atom": 13, "magnetic_order": "none"}, "notes_on_the_results": {"notes": ["Those differ slightly, which adds to the error of any difference between the runs, and can by itself fail a check.", "Its energy isn't settled. Of the 45 atoms over 5.0 Å away, it moves 6 by more than the 0.5 Å that is allowed. The largest such move is O's 0.95 Å, so the supercell may be too small for it, or the crystal unstable. The crystal itself has a lower form, into which the defect lets it relax. With the atom put back, the supercell of 80 atoms relaxes to 5 meV per atom under the crystal, or 0.39 eV in all. There O has moved furthest, by 0.66 Å, and to within 0.1 Å the space group is P2_1/c. In a supercell of 80 atoms that repeats every 11.6 Å, the calculation gave 7.27 eV for the vacancy on Sr2, against fcc Sr (space group Fm-3m, ferromagnetic in r²SCAN, unlike the real metal; the moments lower that metal by about 8 meV per Sr atom). The vacancy is set against the supercell relaxed without it, which lies 0.39 eV under the undistorted crystal. A lone vacancy's energy in this crystal may be very different, so nothing here counts as a value. A learned potential (PET-OMat) gave DFT its first guess. Four further starting structures for DFT, on one of the sites, had a new bond between two of the vacancy's anions. Those gave no clearly lower form.", "The remaining notes are on the crystal's structure and ground state.", "The crystal lies 13 meV per atom above another structure of this formula, one built by analogy with a form of Sr₃WO₆, in space group P1."]}, "run_times": {"this_property": ["The learned potential PET-OMat, relaxations of a supercell with a vacancy (79 atoms, 2 defect positions): 2.5 min on 16 vCPUs (Intel Xeon).", "r²SCAN relaxation in a fixed cell, 14 runs (6 k-points): from 30 s (79 atoms, 6 steps) to 3.3 min (79 atoms, spin-polarised, 18 steps) on 16 vCPUs (AMD EPYC), summing to 19 min.", "r²SCAN single point, 26 runs: from 23 s (79 atoms, 6 k-points) to 76 s (79 atoms, 6 k-points, spin-polarised) on 16 vCPUs, summing to 17 min.", "r²SCAN single point, 2 runs (20 atoms): 12 s (24 k-points) and 20 s (64 k-points) on 4 vCPUs (AMD EPYC).", "r²SCAN single point, 3 runs (79 atoms, 6 k-points, spin-polarised): 2.6 to 3.5 min each on 16 vCPUs (AMD EPYC), summing to 9.3 min.", "Together these used 13 vCPU-hours.", "Its runs, timed or not, include those on the perfect crystal, but not any shared ones behind its element's energy."]}}